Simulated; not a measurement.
{"formula": "Y2B5", "space_group": "P2_1/c", "property": "vacancy", "of": {"defect": "Y vacancy", "site": ["Y", "4e", 0.2312, 0.1922, 0.1255], "charge": 0}, "method": {"name": "r²SCAN supercell, relaxed in a fixed cell", "program": "dft", "known_error": "In 25 pure metals the vacancy's energy was 0.3 eV from the measured one on average and up to 1.1 eV off; no alloy or metallic compound was checked, and of magnetic compounds only two oxides, whose O vacancies were 0.3 and 0.9 eV too high."}, "notes": ["It is in a supercell of 84 atoms that repeats every 10.0 Å.", "Its cell was run without spin, so no moment was looked for.", "In the compound the chemical potential of Y is at most its element's, and wherever it is lower, the vacancy costs less by as much.", "An element's sites are numbered in the order in which the structure lists them."], "values": {"formation_energy_with_its_atom_put_in_its_element_eV": 4.42, "the_same_with_no_atom_moved_eV": 4.74, "element_as": "hcp Y (space group P6_3/mmc, ferromagnetic in r²SCAN, unlike the real metal; the moments lower that metal by about 40 meV per Y atom)", "change_of_net_moment_muB": null}, "structure": {"cell": {"a": 7.09, "b": 7.105, "c": 7.13, "beta": 103.27}, "sites": [["Y", "4e", 0.2312, 0.1922, 0.1255], ["Y", "4e", 0.2415, 0.6853, 0.2532], ["B", "4e", 0.0742, 0.5103, 0.9248], ["B", "4e", 0.3141, 0.5018, 0.9592], ["B", "4e", 0.4964, 0.1733, 0.4605], ["B", "4e", 0.4965, 0.5383, 0.8262], ["B", "4e", 0.5015, 0.0898, 0.9105]], "relaxed_in": "r²SCAN", "starting_structure": "a guess, made by putting other elements into another crystal's structure, and relaxing or resizing it with learned potentials"}, "ground_state": {"method": "r²SCAN", "program": "dft", "energy_above_hull_meV_per_atom": 0, "magnetic_order": "none"}, "notes_on_the_results": {"notes": ["Of the sites that DFT relaxed, the cheapest is Y1.", "Relaxing moves the nearest atoms: 12 B by between 0.07 Å inwards and 0.11 Å outwards.", "A learned potential (PET-OMat) gave DFT its first guesses, and found no other low minimum by pushing the atoms around this vacancy. Also relaxed: Y2, 0.26 eV higher (its largest move is B's 0.10 Å). That comparison is only on the relaxation's coarser k-points."]}, "run_times": {"this_property": ["The learned potential PET-OMat, relaxations of a supercell with a vacancy (83 atoms, 2 defect positions): 45 s on 16 vCPUs (AMD EPYC).", "r²SCAN relaxation in a fixed cell, 3 runs (3×3×3 k-mesh): from 48 s (84 atoms, 5 steps) to 74 s (83 atoms, 6 steps) on 16 vCPUs (AMD EPYC), summing to 3.0 min.", "r²SCAN single point, 5 runs: from 10 s (28 atoms, 81 k-points) to 3.8 min (83 atoms, 144 k-points) on 16 vCPUs (AMD EPYC), summing to 5.9 min.", "Together these used 2.6 vCPU-hours.", "Its runs, timed or not, include those on the perfect crystal, but not any shared ones behind its element's energy."]}}